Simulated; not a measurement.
{"formula": "Sb2OS2", "space_group": "C2/m", "property": "spin–orbit splittings at the band edges", "method": {"name": "r²SCAN with spin–orbit coupling", "program": "dft", "known_error": "In our tests on 11 semiconductors with no atom heavier than tellurium, r²SCAN's split-off energies were typically 5% under the measured ones (in Carrier and Wei, arXiv:cond-mat/0403409), while its gaps are usually too narrow, and its spin splittings have had only one test against measurement (Sakano et al., arXiv:1205.3005)."}, "notes": ["The bands, and so the gap, were made self-consistent with spin–orbit coupling, with no atom moved.", "The crystal has an inversion, which with time reversal keeps every level twofold, so no band's spins are split.", "Coordinates of k are in the reciprocal axes of the conventional cell.", "The remaining notes are on the crystal's structure and ground state.", "The gap in r²SCAN+rVV10 is typically 20 to 30% too narrow, by our tests."], "values": {"r²SCAN_gap_without_the_coupling_eV": 1.49, "r²SCAN_gap_with_the_coupling_eV": 1.42, "valence_top_at": "zone-boundary point k = (1, 0, 0)", "conduction_bottom_at": "zone-boundary point k = (1, 0, −0.5)", "valence_spin_splitting_meV": 0, "valence_spin_splitting_coefficient_α_eV_Å": 0, "conduction_spin_splitting_meV": 0, "conduction_spin_splitting_coefficient_α_eV_Å": 0}, "structure": {"cell": {"a": 10.997, "b": 4.037, "c": 10.12, "beta": 102.22}, "sites": [["Sb", "4i", 0.1164, 0, 0.3825], ["Sb", "4i", 0.1961, 0, 0.8669], ["O", "4i", 0.258, 0, 0.0702], ["S", "4i", 0.3424, 0, 0.4144], ["S", "4i", 0.4018, 0, 0.7997]], "relaxed_in": "r²SCAN+rVV10", "starting_structure": "a calculated one from the Materials Project"}, "ground_state": {"method": "r²SCAN+rVV10", "program": "dft", "energy_above_hull_meV_per_atom": 0, "magnetic_order": "none"}, "notes_on_the_results": {"notes": ["Without the coupling, neither edge is a threefold level that lies clear of the other bands, so no split-off energy is given."]}, "run_times": {"this_property": ["r²SCAN single point, 2 runs (10 atoms): 7 s (48 k-points) and 13 s (180 k-points) on 4 vCPUs (AMD EPYC).", "r²SCAN single point with band energies, 2 runs (10 atoms, 48 k-points): 9 s (bands at 12 k-points) and 20 s (bands at 90 k-points) on 4 vCPUs (AMD EPYC).", "r²SCAN+SOC single point with band energies (10 atoms, 48 k-points, with a search for the band edges over many further k-points): 15 s on 16 vCPUs (AMD EPYC).", "Together these used 7.3 vCPU-minutes."]}}